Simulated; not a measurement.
{"formula": "Ba2CuGa7", "space_group": "P-4m2", "property": "electric field gradients and quadrupole couplings", "method": {"name": "r²SCAN", "program": "dft", "known_error": "In our tests on 74 crystals, 83 quadrupole couplings of various elements lay typically 10% from the measured ones, and within 25% four times in five, though small ones can be far off."}, "notes": ["The gradients are for atoms at rest. Vzz is the tensor's principal value of largest size. A coupling is the size of eQVzz/h, for the isotope's tabulated quadrupole moment Q (Stone, IAEA, INDC(NDS)-0833, 2021). A site's number counts its element's sites in the structure's order."], "caution": "Some of these results are doubtful; see the notes after them.", "structure": {"cell": {"a": 4.484, "c": 10.843}, "sites": [["Ba", "2g", 0, 0.5, 0.248], ["Cu", "1a", 0, 0, 0], ["Ga", "1b", 0.5, 0.5, 0], ["Ga", "1c", 0.5, 0.5, 0.5], ["Ga", "1d", 0, 0, 0.5], ["Ga", "2g", 0, 0.5, 0.6326], ["Ga", "2g", 0, 0.5, 0.88]], "relaxed_in": "r²SCAN", "starting_structure": "a calculated one from the Alexandria database"}, "values": {"sites": {"Ba": {"Vzz_1e21_V_per_m2": -3.8, "asymmetry": 0.77, "isotope": "137Ba", "quadrupole_coupling_size_MHz": 21.7, "highest_NQR_line_MHz": 11.9}, "Cu": {"Vzz_1e21_V_per_m2": -1.59, "asymmetry": 0.0, "Vzz_axis": "along c", "isotope": "63Cu", "quadrupole_coupling_size_MHz": 8.47, "highest_NQR_line_MHz": 4.23}, "Ga1": {"Vzz_1e21_V_per_m2": -4.29, "asymmetry": 0.0, "isotope": "69Ga", "quadrupole_coupling_size_MHz": 17.7, "highest_NQR_line_MHz": 8.87}, "Ga2": {"Vzz_1e21_V_per_m2": -6.15, "asymmetry": 0.0, "isotope": "69Ga", "quadrupole_coupling_size_MHz": 25.4, "highest_NQR_line_MHz": 12.7}, "Ga3": {"Vzz_1e21_V_per_m2": -5.92, "asymmetry": 0.0, "isotope": "69Ga", "quadrupole_coupling_size_MHz": 24.5, "highest_NQR_line_MHz": 12.2}, "Ga4": {"Vzz_1e21_V_per_m2": null}, "Ga5": {"Vzz_1e21_V_per_m2": 2.29, "asymmetry": 0.19, "isotope": "69Ga", "quadrupole_coupling_size_MHz": 9.48, "highest_NQR_line_MHz": 4.77}}}, "ground_state": {"method": "r²SCAN", "program": "dft", "energy_above_hull_meV_per_atom": 28, "magnetic_order": "none"}, "notes_on_the_results": {"notes": ["In 10²¹ V/m², Vzz comes out as +0.09 (asymmetry 0.54) at Ga4. That isn't given as a value, since it changes much with the k-points.", "By Löwdin's projections, Cu's d orbitals hold 9.73 electrons, and dxy + dx²−y² − (dxz + dyz)/2 − dz² is 0.00, with z along the axis of Vzz. These counts move charge from anions to cations, so they compare only between sites with like neighbours, and to about 0.03 electron. A positive imbalance makes Vzz more positive, but uneven p orbitals, which aren't counted, often outweigh it.", "At Ba, Ga1, Ga2, Ga3 and Ga5, a coarser mesh of k-points may change the gradient by up to a quarter, or by 0.04 × 10²¹ V/m² where it is small."]}, "run_times": {"this_property": ["r²SCAN single point with electric field gradients (10 atoms, 1,800 k-points): 21 s on 16 vCPUs (AMD EPYC).", "r²SCAN single point with electric field gradients (10 atoms, 784 k-points): 36 s on 4 vCPUs (AMD EPYC).", "r²SCAN single point (10 atoms, 384 k-points): 36 s on 4 vCPUs (AMD EPYC).", "Together these used 10 vCPU-minutes."]}}